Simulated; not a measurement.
{"material": "amorphous B₀.₅Si₀.₅O₁.₀₇N₀.₄₆ on GaN", "family": "amorphous insulators on GaN and silicon carbide", "design": {"channel": "GaN", "host": "B", "guest": "Si", "share": 0.5, "nitrogen": 0.3}, "what": "one periodic stack of amorphous B₀.₅Si₀.₅O₁.₀₇N₀.₄₆ and GaN(0001), with two interfaces", "formula": "Ga120B27H18N147O63Si27", "method": "Quenched from the melt with the learned potential PET-MAD, and partly relaxed in r²SCAN with the channel's inner planes held. The barriers use this stack's line-up, HSE06 edges for the channel, and dielectric-dependent PBE0 edges for the vibrating glass. The channel is two mirrored halves, whose backs are capped with hydrogen and face each other across a gap.", "check_against_measurements": {"summary": "Barriers for holes were compared with 18 photoemission values from three groups, mostly of simple oxides on GaN. A change of insulator within one group's values was 0.63 eV off, against 1.03 eV for predicting no change, but among the metal oxides alone it was hardly better than predicting no change. Barriers for electrons failed the same check (1.6 eV off, no better than no change), and oxynitrides, the interface's own dipole and the other properties are unchecked.", "properties": {"barrier for holes": {"bar": "missed, with an error in a change of 0.63 eV, where 0.5 was allowed and predicting no change gives 1.03", "least_change_taken_as_resolved": "0.65 eV"}}, "failed": {"barrier for electrons": "an error in a change of 1.63 eV, against a bar of 0.50 and 1.60 for predicting no change"}}, "known_limit": "Against 12 measured cases on GaN and SiC, ten of this method's conduction edges were within about 0.8 eV, as often high as low. MgO's was about 3 eV too low, and that of an oxide of Al and Ti 1.5 eV too high. So a change in the barrier for electrons between insulators was no better than predicting none.", "caveats": ["By our own rule, a cell is partly crystallised if its cations' strongest Bragg peak is over half a perfect crystal's. Glassy ones have 0.15 to 0.4 of it, and some lie between.", "The hybrid's gaps of these glasses can miss those of real films by about 2 eV either way. Silica's is 9.9 eV against a measured 8.9 (Afanas'ev and Stesmans, 2000), and MgO's barriers on GaN are 2.3 eV for holes and 0.1 for electrons, against a measured 1.2 and 2.8 (Supardan and colleagues, 2019)."], "against_photoemission": "This very pair wasn't compared. In the check's SiO₂ on GaN, the barrier for holes is within 0.1 eV of the median of 2 series of measurements (whose values span 1.2 eV). Nitrogen moves the valence edge, and this design may miss by another amount.", "quench_ps": 13.8, "partly_crystallised": false, "strongest_bragg_peak_of_the_cations": 0.2, "barriers_ev": {"electrons": 3.506, "holes": 0.936}, "r2scan_gap_at_one_k_point_ev": 1.681, "largest_force_left_ev_angstrom": 0.032, "structure_from_learned_potential": {"lattice_angstrom": [[9.567, 5.524, 0.0], [-9.567, 5.524, 0.0], [0.0, 0.0, 48.13]], "sites_fractional": [["Ga", 0.9953, 0.4928, 0.5765], ["Ga", 0.161, 0.8255, 0.5828], ["Ga", 0.9959, 0.9867, 0.5815], ["Ga", 0.1648, 0.3224, 0.5877], ["Ga", 0.3265, 0.6536, 0.5841], ["Ga", 0.3265, 0.1472, 0.5883], ["Ga", 0.4968, 0.4885, 0.5817], ["Ga", 0.6609, 0.8222, 0.5791], ["Ga", 0.4946, 0.9878, 0.5805], ["Ga", 0.654, 0.32, 0.5818], ["Ga", 0.8271, 0.6637, 0.5835], ["Ga", 0.8274, 0.1522, 0.5802], ["N", 0.1624, 0.6593, 0.5696], ["N", 0.3294, 0.9901, 0.5697], ["N", 0.1666, 0.158, 0.5722], ["N", 0.327, 0.4872, 0.5708], ["N", 0.489, 0.8203, 0.5687], ["N", 0.4869, 0.3143, 0.5698], ["N", 0.6601, 0.6564, 0.5676], ["N", 0.8311, 0.9906, 0.568], ["N", 0.6609, 0.1559, 0.5676], ["N", 0.8251, 0.4909, 0.571], ["N", 0.996, 0.8205, 0.568], ["N", 0.998, 0.3248, 0.5712], ["Ga", 0.1683, 0.6682, 0.5285], ["Ga", 0.3328, 0.0002, 0.5292], ["Ga", 0.1684, 0.1662, 0.5306], ["Ga", 0.3324, 0.4979, 0.5299], ["Ga", 0.498, 0.8316, 0.5283], ["Ga", 0.497, 0.3297, 0.5294], ["Ga", 0.666, 0.6651, 0.5281], ["Ga", 0.8337, 0.9987, 0.528], ["Ga", 0.6656, 0.1654, 0.528], ["Ga", 0.8308, 0.4997, 0.5287], ["Ga", 0.9996, 0.8316, 0.5285], ["Ga", 0.0011, 0.3309, 0.5288], ["N", 0.0, 0.5, 0.5157], ["N", 0.1667, 0.8333, 0.5157], ["N", 0.0, 0.0, 0.5157], ["N", 0.1667, 0.3333, 0.5157], ["N", 0.3333, 0.6667, 0.5157], ["N", 0.3333, 0.1667, 0.5157], ["N", 0.5, 0.5, 0.5157], ["N", 0.6667, 0.8333, 0.5157], ["N", 0.5, 0.0, 0.5157], ["N", 0.6667, 0.3333, 0.5157], ["N", 0.8333, 0.6667, 0.5157], ["N", 0.8333, 0.1667, 0.5157], ["Ga", 0.0, 0.5, 0.475], ["Ga", 0.1667, 0.8333, 0.475], ["Ga", 0.0, 0.0, 0.475], ["Ga", 0.1667, 0.3333, 0.475], ["Ga", 0.3333, 0.6667, 0.475], ["Ga", 0.3333, 0.1667, 0.475], ["Ga", 0.5, 0.5, 0.475], ["Ga", 0.6667, 0.8333, 0.475], ["Ga", 0.5, 0.0, 0.475], ["Ga", 0.6667, 0.3333, 0.475], ["Ga", 0.8333, 0.6667, 0.475], ["Ga", 0.8333, 0.1667, 0.475], ["N", 0.1667, 0.6667, 0.4617], ["N", 0.3333, 1.0, 0.4617], ["N", 0.1667, 0.1667, 0.4617], ["N", 0.3333, 0.5, 0.4617], ["N", 0.5, 0.8333, 0.4617], ["N", 0.5, 0.3333, 0.4617], ["N", 0.6667, 0.6667, 0.4617], ["N", 0.8333, 1.0, 0.4617], ["N", 0.6667, 0.1667, 0.4617], ["N", 0.8333, 0.5, 0.4617], ["N", 0.0, 0.8333, 0.4617], ["N", 1.0, 0.3333, 0.4617], ["Ga", 0.1667, 0.6667, 0.4211], ["Ga", 0.3333, 1.0, 0.4211], ["Ga", 0.1667, 0.1667, 0.4211], ["Ga", 0.3333, 0.5, 0.4211], ["Ga", 0.5, 0.8333, 0.4211], ["Ga", 0.5, 0.3333, 0.4211], ["Ga", 0.6667, 0.6667, 0.4211], ["Ga", 0.8333, 1.0, 0.4211], ["Ga", 0.6667, 0.1667, 0.4211], ["Ga", 0.8333, 0.5, 0.4211], ["Ga", 0.0, 0.8333, 0.4211], ["Ga", 1.0, 0.3333, 0.4211], ["N", 0.0, 0.5, 0.4078], ["N", 0.1667, 0.8333, 0.4078], ["N", 0.0, 0.0, 0.4078], ["N", 0.1667, 0.3333, 0.4078], ["N", 0.3333, 0.6667, 0.4078], ["N", 0.3333, 0.1667, 0.4078], ["N", 0.5, 0.5, 0.4078], ["N", 0.6667, 0.8333, 0.4078], ["N", 0.5, 0.0, 0.4078], ["N", 0.6667, 0.3333, 0.4078], ["N", 0.8333, 0.6667, 0.4078], ["N", 0.8333, 0.1667, 0.4078], ["Ga", 0.0, 0.5, 0.3671], ["Ga", 0.1667, 0.8333, 0.3671], ["Ga", 0.0, 0.0, 0.3671], ["Ga", 0.1667, 0.3333, 0.3671], ["Ga", 0.3333, 0.6667, 0.3671], ["Ga", 0.3333, 0.1667, 0.3671], ["Ga", 0.5, 0.5, 0.3671], ["Ga", 0.6667, 0.8333, 0.3671], ["Ga", 0.5, 0.0, 0.3671], ["Ga", 0.6667, 0.3333, 0.3671], ["Ga", 0.8333, 0.6667, 0.3671], ["Ga", 0.8333, 0.1667, 0.3671], ["N", 0.1667, 0.6667, 0.3538], ["N", 0.3333, 1.0, 0.3538], ["N", 0.1667, 0.1667, 0.3538], ["N", 0.3333, 0.5, 0.3538], ["N", 0.5, 0.8333, 0.3538], ["N", 0.5, 0.3333, 0.3538], ["N", 0.6667, 0.6667, 0.3538], ["N", 0.8333, 1.0, 0.3538], ["N", 0.6667, 0.1667, 0.3538], ["N", 0.8333, 0.5, 0.3538], ["N", 0.0, 0.8333, 0.3538], ["N", 1.0, 0.3333, 0.3538], ["H", 0.3333, 1.0, 0.3326], ["H", 0.1667, 0.1667, 0.3326], ["H", 0.3333, 0.5, 0.3326], ["H", 0.5, 0.8333, 0.3326], ["H", 0.6667, 0.6667, 0.3326], ["H", 0.6667, 0.1667, 0.3326], ["H", 0.8333, 0.5, 0.3326], ["H", 0.0, 0.8333, 0.3326], ["H", 1.0, 0.3333, 0.3326], ["Ga", 0.0117, 0.512, 0.9985], ["Ga", 0.17, 0.8368, 0.0078], ["Ga", 0.0088, 0.0068, 0.0032], ["Ga", 0.1699, 0.3443, 0.0013], ["Ga", 0.3375, 0.6739, 0.0], ["Ga", 0.3362, 0.1779, 0.9994], ["Ga", 0.5069, 0.5099, 0.9936], ["Ga", 0.6741, 0.8404, 0.0018], ["Ga", 0.5104, 0.0066, 0.9968], ["Ga", 0.6714, 0.3403, 0.0009], ["Ga", 0.8352, 0.6633, 0.0001], ["Ga", 0.8387, 0.1749, 0.9993], ["N", 0.1732, 0.6726, 0.016], ["N", 0.34, 0.0081, 0.011], ["N", 0.1708, 0.1769, 0.0143], ["N", 0.3438, 0.5091, 0.012], ["N", 0.5056, 0.8412, 0.013], ["N", 0.5029, 0.3432, 0.0118], ["N", 0.6705, 0.668, 0.0122], ["N", 0.8417, 0.0087, 0.0135], ["N", 0.6698, 0.172, 0.0131], ["N", 0.842, 0.5043, 0.0135], ["N", 0.0001, 0.833, 0.0156], ["N", 0.001, 0.3415, 0.0135], ["Ga", 0.1669, 0.6648, 0.0555], ["Ga", 0.3372, 0.0035, 0.0539], ["Ga", 0.1677, 0.1687, 0.0545], ["Ga", 0.3365, 0.5018, 0.053], ["Ga", 0.5001, 0.8346, 0.0535], ["Ga", 0.5008, 0.3364, 0.0529], ["Ga", 0.666, 0.6651, 0.0531], ["Ga", 0.8341, 0.0017, 0.0542], ["Ga", 0.6673, 0.1674, 0.0535], ["Ga", 0.8353, 0.5008, 0.0538], ["Ga", 0.9979, 0.8322, 0.0556], ["Ga", 0.9995, 0.3344, 0.0538], ["N", 0.0, 0.5, 0.0673], ["N", 0.1667, 0.8333, 0.0673], ["N", 0.0, 0.0, 0.0673], ["N", 0.1667, 0.3333, 0.0673], ["N", 0.3333, 0.6667, 0.0673], ["N", 0.3333, 0.1667, 0.0673], ["N", 0.5, 0.5, 0.0673], ["N", 0.6667, 0.8333, 0.0673], ["N", 0.5, 0.0, 0.0673], ["N", 0.6667, 0.3333, 0.0673], ["N", 0.8333, 0.6667, 0.0673], ["N", 0.8333, 0.1667, 0.0673], ["Ga", 0.0, 0.5, 0.1079], ["Ga", 0.1667, 0.8333, 0.1079], ["Ga", 0.0, 0.0, 0.1079], ["Ga", 0.1667, 0.3333, 0.1079], ["Ga", 0.3333, 0.6667, 0.1079], ["Ga", 0.3333, 0.1667, 0.1079], ["Ga", 0.5, 0.5, 0.1079], ["Ga", 0.6667, 0.8333, 0.1079], ["Ga", 0.5, 0.0, 0.1079], ["Ga", 0.6667, 0.3333, 0.1079], ["Ga", 0.8333, 0.6667, 0.1079], ["Ga", 0.8333, 0.1667, 0.1079], ["N", 0.1667, 0.6667, 0.1212], ["N", 0.3333, 1.0, 0.1212], ["N", 0.1667, 0.1667, 0.1212], ["N", 0.3333, 0.5, 0.1212], ["N", 0.5, 0.8333, 0.1212], ["N", 0.5, 0.3333, 0.1212], ["N", 0.6667, 0.6667, 0.1212], ["N", 0.8333, 1.0, 0.1212], ["N", 0.6667, 0.1667, 0.1212], ["N", 0.8333, 0.5, 0.1212], ["N", 0.0, 0.8333, 0.1212], ["N", 1.0, 0.3333, 0.1212], ["Ga", 0.1667, 0.6667, 0.1619], ["Ga", 0.3333, 1.0, 0.1619], ["Ga", 0.1667, 0.1667, 0.1619], ["Ga", 0.3333, 0.5, 0.1619], ["Ga", 0.5, 0.8333, 0.1619], ["Ga", 0.5, 0.3333, 0.1619], ["Ga", 0.6667, 0.6667, 0.1619], ["Ga", 0.8333, 1.0, 0.1619], ["Ga", 0.6667, 0.1667, 0.1619], ["Ga", 0.8333, 0.5, 0.1619], ["Ga", 0.0, 0.8333, 0.1619], ["Ga", 1.0, 0.3333, 0.1619], ["N", 0.0, 0.5, 0.1752], ["N", 0.1667, 0.8333, 0.1752], ["N", 0.0, 0.0, 0.1752], ["N", 0.1667, 0.3333, 0.1752], ["N", 0.3333, 0.6667, 0.1752], ["N", 0.3333, 0.1667, 0.1752], ["N", 0.5, 0.5, 0.1752], ["N", 0.6667, 0.8333, 0.1752], ["N", 0.5, 0.0, 0.1752], ["N", 0.6667, 0.3333, 0.1752], ["N", 0.8333, 0.6667, 0.1752], ["N", 0.8333, 0.1667, 0.1752], ["Ga", 0.0, 0.5, 0.2158], ["Ga", 0.1667, 0.8333, 0.2158], ["Ga", 0.0, 0.0, 0.2158], ["Ga", 0.1667, 0.3333, 0.2158], ["Ga", 0.3333, 0.6667, 0.2158], ["Ga", 0.3333, 0.1667, 0.2158], ["Ga", 0.5, 0.5, 0.2158], ["Ga", 0.6667, 0.8333, 0.2158], ["Ga", 0.5, 0.0, 0.2158], ["Ga", 0.6667, 0.3333, 0.2158], ["Ga", 0.8333, 0.6667, 0.2158], ["Ga", 0.8333, 0.1667, 0.2158], ["N", 0.1667, 0.6667, 0.2291], ["N", 0.3333, 1.0, 0.2291], ["N", 0.1667, 0.1667, 0.2291], ["N", 0.3333, 0.5, 0.2291], ["N", 0.5, 0.8333, 0.2291], ["N", 0.5, 0.3333, 0.2291], ["N", 0.6667, 0.6667, 0.2291], ["N", 0.8333, 1.0, 0.2291], ["N", 0.6667, 0.1667, 0.2291], ["N", 0.8333, 0.5, 0.2291], ["N", 0.0, 0.8333, 0.2291], ["N", 1.0, 0.3333, 0.2291], ["H", 0.3333, 1.0, 0.2503], ["H", 0.1667, 0.1667, 0.2503], ["H", 0.3333, 0.5, 0.2503], ["H", 0.5, 0.8333, 0.2503], ["H", 0.6667, 0.6667, 0.2503], ["H", 0.6667, 0.1667, 0.2503], ["H", 0.8333, 0.5, 0.2503], ["H", 0.0, 0.8333, 0.2503], ["H", 1.0, 0.3333, 0.2503], ["O", 0.499, 0.0944, 0.8843], ["B", 0.5513, 0.4443, 0.7377], ["Si", 0.4019, 0.9467, 0.869], ["Si", 0.8148, 0.1046, 0.6799], ["O", 0.5218, 0.7527, 0.9215], ["O", 0.0925, 0.5508, 0.7326], ["O", 0.7549, 0.7576, 0.9202], ["B", 0.1358, 0.0, 0.7209], ["B", 0.7964, 0.4508, 0.7401], ["O", 0.9801, 0.9474, 0.6177], ["O", 0.5867, 0.9272, 0.8098], ["O", 0.2933, 0.6278, 0.7601], ["O", 0.1735, 0.9171, 0.6661], ["O", 0.335, 0.7214, 0.6629], ["B", 0.2848, 0.2302, 0.8416], ["Si", 0.6278, 0.7271, 0.9424], ["B", 0.6131, 0.1634, 0.6952], ["O", 0.2656, 0.3405, 0.8347], ["N", 0.7056, 0.2594, 0.9207], ["B", 0.9756, 0.8416, 0.9622], ["Si", 0.4648, 0.46, 0.9222], ["O", 0.2428, 0.4817, 0.8699], ["Si", 0.7236, 0.8087, 0.6737], ["N", 0.0343, 0.8633, 0.7096], ["O", 0.1053, 0.101, 0.7296], ["O", 0.4599, 0.5498, 0.8479], ["N", 0.065, 0.9743, 0.9663], ["O", 0.2493, 0.8626, 0.8832], ["Si", 0.7482, 0.5745, 0.8265], ["B", 0.5624, 0.5681, 0.8662], ["N", 0.8743, 0.7338, 0.8125], ["Si", 0.8739, 0.8149, 0.7812], ["Si", 0.4958, 0.1233, 0.6376], ["B", 0.1735, 0.6331, 0.7535], ["N", 0.2092, 0.0343, 0.9152], ["Si", 0.1757, 0.1042, 0.9446], ["B", 0.8887, 0.8304, 0.6316], ["N", 0.6416, 0.2658, 0.6209], ["N", 0.8887, 0.5734, 0.722], ["O", 0.6369, 0.832, 0.6161], ["N", 0.2964, 0.4091, 0.9164], ["O", 0.8928, 0.0404, 0.6985], ["O", 0.8151, 0.4814, 0.836], ["O", 0.7436, 0.2672, 0.8039], ["B", 0.854, 0.2642, 0.7231], ["N", 0.2773, 0.9532, 0.7869], ["O", 0.4782, 0.8518, 0.875], ["Si", 0.1608, 0.8588, 0.9105], ["O", 0.9805, 0.2651, 0.7238], ["O", 0.1635, 0.8311, 0.6207], ["O", 0.5379, 0.8021, 0.7577], ["Si", 0.2804, 0.0059, 0.8205], ["Si", 0.6673, 0.1718, 0.8906], ["B", 0.9946, 0.3197, 0.8089], ["B", 0.4101, 0.7151, 0.745], ["N", 0.6884, 0.9488, 0.6662], ["N", 0.1219, 0.902, 0.835], ["Si", 0.6984, 0.1278, 0.9419], ["O", 0.782, 0.8907, 0.7854], ["O", 0.1469, 0.248, 0.6835], ["B", 0.2471, 0.1161, 0.8916], ["N", 0.882, 0.7076, 0.9604], ["Si", 0.5683, 0.8822, 0.9026], ["N", 0.2743, 0.1831, 0.869], ["B", 0.3872, 0.036, 0.7122], ["N", 0.5867, 0.6526, 0.6612], ["O", 0.82, 0.7267, 0.7533], ["O", 0.5429, 0.55, 0.8938], ["O", 0.5064, 0.9801, 0.6243], ["O", 0.6904, 0.6084, 0.8544], ["O", 0.7756, 0.5246, 0.9164], ["Si", 0.6467, 0.96, 0.6327], ["O", 0.6871, 0.391, 0.9648], ["O", 0.5178, 0.4505, 0.7109], ["N", 0.5324, 0.5575, 0.9529], ["O", 0.1393, 0.2832, 0.6251], ["O", 0.0588, 0.5926, 0.9635], ["O", 0.3123, 0.2048, 0.9624], ["B", 0.2634, 0.5997, 0.6474], ["O", 0.7138, 0.0721, 0.7662], ["N", 0.6694, 0.4414, 0.7509], ["O", 0.8711, 0.8559, 0.6587], ["O", 0.9923, 0.7715, 0.9063], ["B", 0.1433, 0.8681, 0.7735], ["O", 0.7447, 0.2418, 0.8616], ["O", 0.0849, 0.3937, 0.9093], ["O", 0.2727, 0.5995, 0.6196], ["Si", 0.8726, 0.7271, 0.7215], ["O", 0.5668, 0.1394, 0.6679], ["Si", 0.8012, 0.236, 0.7752], ["O", 0.5107, 0.341, 0.922], ["B", 0.32, 0.4569, 0.8513], ["O", 0.2753, 0.0404, 0.7226], ["B", 0.6016, 0.4636, 0.7749], ["B", 0.1089, 0.827, 0.688], ["B", 0.7274, 0.213, 0.6224], ["B", 0.1884, 0.691, 0.9549], ["O", 0.3166, 0.1674, 0.8203], ["B", 0.2131, 0.4352, 0.8964], ["Si", 0.8238, 0.3391, 0.8345], ["O", 0.4835, 0.4526, 0.7615], ["Si", 0.6185, 0.5624, 0.6876], ["Si", 0.6672, 0.3795, 0.9322], ["N", 0.6913, 0.0424, 0.9084], ["N", 0.8065, 0.6875, 0.6213], ["O", 0.3916, 0.7181, 0.7166], ["O", 0.3134, 0.7132, 0.9644], ["N", 0.7753, 0.1246, 0.6192], ["O", 0.0818, 0.1711, 0.9347], ["N", 0.157, 0.7407, 0.7676], ["B", 0.4537, 0.8955, 0.8163], ["O", 0.1541, 0.393, 0.966], ["O", 0.0427, 0.9049, 0.7742], ["Si", 0.3063, 0.7575, 0.6938], ["O", 0.3504, 0.7831, 0.8018], ["Si", 0.6506, 0.9159, 0.7794], ["O", 0.554, 0.0411, 0.9592], ["O", 0.5338, 0.4696, 0.6175], ["N", 0.127, 0.7079, 0.6956], ["O", 0.9628, 0.2635, 0.7841], ["N", 0.7374, 0.7185, 0.703], ["O", 0.8338, 0.1776, 0.961], ["Si", 0.8502, 0.6851, 0.9245], ["B", 0.0318, 0.6074, 0.7158], ["N", 0.9904, 0.372, 0.8326], ["O", 0.6355, 0.4997, 0.8017], ["Si", 0.6525, 0.5752, 0.6383], ["Si", 0.0408, 0.1701, 0.7094], ["O", 0.2012, 0.7957, 0.9363], ["O", 0.6704, 0.485, 0.665], ["O", 0.1762, 0.4779, 0.6616], ["O", 0.9341, 0.2328, 0.6614], ["Si", 0.104, 0.3103, 0.6561], ["B", 0.2715, 0.8194, 0.7867], ["Si", 0.1435, 0.3386, 0.9355], ["N", 0.8222, 0.3341, 0.7459], ["B", 0.2188, 0.9411, 0.6382], ["O", 0.5184, 0.1524, 0.7149], ["O", 0.6885, 0.8503, 0.9644], ["N", 0.7531, 0.1889, 0.7011], ["B", 0.0001, 0.8175, 0.826], ["N", 0.4072, 0.9713, 0.8344], ["N", 0.334, 0.0863, 0.6284], ["O", 0.3827, 0.9257, 0.6986]]}, "structure_after_r2scan": {"lattice_angstrom": [[9.567, 5.524, 0.0], [-9.567, 5.524, 0.0], [0.0, 0.0, 48.13]], "sites_fractional": [["Ga", 0.9967, 0.4974, 0.5767], ["Ga", 0.1628, 0.8314, 0.5839], ["Ga", 0.9977, 0.992, 0.5815], ["Ga", 0.1648, 0.3275, 0.5879], ["Ga", 0.3292, 0.66, 0.5842], ["Ga", 0.3287, 0.1536, 0.5883], ["Ga", 0.4985, 0.4947, 0.5826], ["Ga", 0.6625, 0.8279, 0.5799], ["Ga", 0.4954, 0.9926, 0.5813], ["Ga", 0.6558, 0.3254, 0.5815], ["Ga", 0.8285, 0.6699, 0.5846], ["Ga", 0.828, 0.1571, 0.5804], ["N", 0.164, 0.6645, 0.57], ["N", 0.3308, 0.9949, 0.5698], ["N", 0.168, 0.1638, 0.5722], ["N", 0.3281, 0.4924, 0.5712], ["N", 0.4914, 0.8261, 0.5688], ["N", 0.489, 0.3213, 0.57], ["N", 0.6614, 0.6619, 0.5681], ["N", 0.8327, 0.9957, 0.568], ["N", 0.6614, 0.1604, 0.5676], ["N", 0.8268, 0.4967, 0.571], ["N", 0.9974, 0.8247, 0.5684], ["N", 0.9988, 0.3291, 0.5708], ["Ga", 0.1686, 0.6692, 0.5289], ["Ga", 0.3329, 0.0005, 0.5295], ["Ga", 0.1686, 0.1672, 0.5307], ["Ga", 0.3325, 0.4986, 0.5302], ["Ga", 0.4984, 0.8325, 0.5286], ["Ga", 0.4969, 0.3307, 0.5296], ["Ga", 0.6661, 0.6658, 0.5285], ["Ga", 0.8338, 0.9992, 0.5282], ["Ga", 0.6654, 0.1656, 0.5281], ["Ga", 0.8309, 0.5006, 0.5289], ["Ga", 0.9997, 0.8318, 0.5289], ["Ga", 0.0012, 0.3315, 0.5289], ["N", 0.0, 0.5, 0.5157], ["N", 0.1667, 0.8333, 0.5157], ["N", 0.0, 0.0, 0.5157], ["N", 0.1667, 0.3333, 0.5157], ["N", 0.3333, 0.6667, 0.5157], ["N", 0.3333, 0.1667, 0.5157], ["N", 0.5, 0.5, 0.5157], ["N", 0.6667, 0.8333, 0.5157], ["N", 0.5, 0.0, 0.5157], ["N", 0.6667, 0.3333, 0.5157], ["N", 0.8333, 0.6667, 0.5157], ["N", 0.8333, 0.1667, 0.5157], ["Ga", 0.0, 0.5, 0.475], ["Ga", 0.1667, 0.8333, 0.475], ["Ga", 0.0, 0.0, 0.475], ["Ga", 0.1667, 0.3333, 0.475], ["Ga", 0.3333, 0.6667, 0.475], ["Ga", 0.3333, 0.1667, 0.475], ["Ga", 0.5, 0.5, 0.475], ["Ga", 0.6667, 0.8333, 0.475], ["Ga", 0.5, 0.0, 0.475], ["Ga", 0.6667, 0.3333, 0.475], ["Ga", 0.8333, 0.6667, 0.475], ["Ga", 0.8333, 0.1667, 0.475], ["N", 0.1667, 0.6667, 0.4617], ["N", 0.3333, 1.0, 0.4617], ["N", 0.1667, 0.1667, 0.4617], ["N", 0.3333, 0.5, 0.4617], ["N", 0.5, 0.8333, 0.4617], ["N", 0.5, 0.3333, 0.4617], ["N", 0.6667, 0.6667, 0.4617], ["N", 0.8333, 1.0, 0.4617], ["N", 0.6667, 0.1667, 0.4617], ["N", 0.8333, 0.5, 0.4617], ["N", 0.0, 0.8333, 0.4617], ["N", 1.0, 0.3333, 0.4617], ["Ga", 0.1667, 0.6667, 0.4211], ["Ga", 0.3333, 1.0, 0.4211], ["Ga", 0.1667, 0.1667, 0.4211], ["Ga", 0.3333, 0.5, 0.4211], ["Ga", 0.5, 0.8333, 0.4211], ["Ga", 0.5, 0.3333, 0.4211], ["Ga", 0.6667, 0.6667, 0.4211], ["Ga", 0.8333, 1.0, 0.4211], ["Ga", 0.6667, 0.1667, 0.4211], ["Ga", 0.8333, 0.5, 0.4211], ["Ga", 0.0, 0.8333, 0.4211], ["Ga", 1.0, 0.3333, 0.4211], ["N", 0.0, 0.5, 0.4078], ["N", 0.1667, 0.8333, 0.4078], ["N", 0.0, 0.0, 0.4078], ["N", 0.1667, 0.3333, 0.4078], ["N", 0.3333, 0.6667, 0.4078], ["N", 0.3333, 0.1667, 0.4078], ["N", 0.5, 0.5, 0.4078], ["N", 0.6667, 0.8333, 0.4078], ["N", 0.5, 0.0, 0.4078], ["N", 0.6667, 0.3333, 0.4078], ["N", 0.8333, 0.6667, 0.4078], ["N", 0.8333, 0.1667, 0.4078], ["Ga", 0.0, 0.5, 0.3671], ["Ga", 0.1667, 0.8333, 0.3671], ["Ga", 0.0, 0.0, 0.3671], ["Ga", 0.1667, 0.3333, 0.3671], ["Ga", 0.3333, 0.6667, 0.3671], ["Ga", 0.3333, 0.1667, 0.3671], ["Ga", 0.5, 0.5, 0.3671], ["Ga", 0.6667, 0.8333, 0.3671], ["Ga", 0.5, 0.0, 0.3671], ["Ga", 0.6667, 0.3333, 0.3671], ["Ga", 0.8333, 0.6667, 0.3671], ["Ga", 0.8333, 0.1667, 0.3671], ["N", 0.1667, 0.6667, 0.3538], ["N", 0.3333, 1.0, 0.3538], ["N", 0.1667, 0.1667, 0.3538], ["N", 0.3333, 0.5, 0.3538], ["N", 0.5, 0.8333, 0.3538], ["N", 0.5, 0.3333, 0.3538], ["N", 0.6667, 0.6667, 0.3538], ["N", 0.8333, 1.0, 0.3538], ["N", 0.6667, 0.1667, 0.3538], ["N", 0.8333, 0.5, 0.3538], ["N", 0.0, 0.8333, 0.3538], ["N", 1.0, 0.3333, 0.3538], ["H", 0.3333, 1.0, 0.3326], ["H", 0.1667, 0.1667, 0.3326], ["H", 0.3333, 0.5, 0.3326], ["H", 0.5, 0.8333, 0.3326], ["H", 0.6667, 0.6667, 0.3326], ["H", 0.6667, 0.1667, 0.3326], ["H", 0.8333, 0.5, 0.3326], ["H", 0.0, 0.8333, 0.3326], ["H", 1.0, 0.3333, 0.3326], ["Ga", 0.0117, 0.5109, 0.9985], ["Ga", 0.17, 0.8369, 0.007], ["Ga", 0.0085, 0.006, 0.003], ["Ga", 0.1697, 0.3428, 0.0014], ["Ga", 0.3374, 0.6725, 0.0], ["Ga", 0.3363, 0.1778, 0.9994], ["Ga", 0.5075, 0.5098, 0.9932], ["Ga", 0.6737, 0.8394, 0.0014], ["Ga", 0.5111, 0.0062, 0.9967], ["Ga", 0.6709, 0.3394, 0.0011], ["Ga", 0.8349, 0.6624, 1.0], ["Ga", 0.8386, 0.1743, 0.9992], ["N", 0.1736, 0.6727, 0.0158], ["N", 0.3406, 0.008, 0.011], ["N", 0.1704, 0.1754, 0.0144], ["N", 0.3436, 0.508, 0.0121], ["N", 0.5057, 0.8404, 0.0129], ["N", 0.5026, 0.3429, 0.012], ["N", 0.6706, 0.6676, 0.0123], ["N", 0.8413, 0.0079, 0.0134], ["N", 0.6702, 0.1717, 0.0132], ["N", 0.8424, 0.504, 0.0135], ["N", 0.9998, 0.8324, 0.0155], ["N", 0.0009, 0.3408, 0.0137], ["Ga", 0.167, 0.6652, 0.0552], ["Ga", 0.3372, 0.0034, 0.0536], ["Ga", 0.1675, 0.1686, 0.0544], ["Ga", 0.3365, 0.5016, 0.0529], ["Ga", 0.5001, 0.8345, 0.0534], ["Ga", 0.5005, 0.3364, 0.0528], ["Ga", 0.6659, 0.665, 0.053], ["Ga", 0.834, 0.0016, 0.054], ["Ga", 0.6673, 0.1673, 0.0534], ["Ga", 0.8354, 0.5008, 0.0537], ["Ga", 0.998, 0.8321, 0.0554], ["Ga", 0.9993, 0.3343, 0.0537], ["N", 0.0, 0.5, 0.0673], ["N", 0.1667, 0.8333, 0.0673], ["N", 0.0, 0.0, 0.0673], ["N", 0.1667, 0.3333, 0.0673], ["N", 0.3333, 0.6667, 0.0673], ["N", 0.3333, 0.1667, 0.0673], ["N", 0.5, 0.5, 0.0673], ["N", 0.6667, 0.8333, 0.0673], ["N", 0.5, 0.0, 0.0673], ["N", 0.6667, 0.3333, 0.0673], ["N", 0.8333, 0.6667, 0.0673], ["N", 0.8333, 0.1667, 0.0673], ["Ga", 0.0, 0.5, 0.1079], ["Ga", 0.1667, 0.8333, 0.1079], ["Ga", 0.0, 0.0, 0.1079], ["Ga", 0.1667, 0.3333, 0.1079], ["Ga", 0.3333, 0.6667, 0.1079], ["Ga", 0.3333, 0.1667, 0.1079], ["Ga", 0.5, 0.5, 0.1079], ["Ga", 0.6667, 0.8333, 0.1079], ["Ga", 0.5, 0.0, 0.1079], ["Ga", 0.6667, 0.3333, 0.1079], ["Ga", 0.8333, 0.6667, 0.1079], ["Ga", 0.8333, 0.1667, 0.1079], ["N", 0.1667, 0.6667, 0.1212], ["N", 0.3333, 1.0, 0.1212], ["N", 0.1667, 0.1667, 0.1212], ["N", 0.3333, 0.5, 0.1212], ["N", 0.5, 0.8333, 0.1212], ["N", 0.5, 0.3333, 0.1212], ["N", 0.6667, 0.6667, 0.1212], ["N", 0.8333, 1.0, 0.1212], ["N", 0.6667, 0.1667, 0.1212], ["N", 0.8333, 0.5, 0.1212], ["N", 0.0, 0.8333, 0.1212], ["N", 1.0, 0.3333, 0.1212], ["Ga", 0.1667, 0.6667, 0.1619], ["Ga", 0.3333, 1.0, 0.1619], ["Ga", 0.1667, 0.1667, 0.1619], ["Ga", 0.3333, 0.5, 0.1619], ["Ga", 0.5, 0.8333, 0.1619], ["Ga", 0.5, 0.3333, 0.1619], ["Ga", 0.6667, 0.6667, 0.1619], ["Ga", 0.8333, 1.0, 0.1619], ["Ga", 0.6667, 0.1667, 0.1619], ["Ga", 0.8333, 0.5, 0.1619], ["Ga", 0.0, 0.8333, 0.1619], ["Ga", 1.0, 0.3333, 0.1619], ["N", 0.0, 0.5, 0.1752], ["N", 0.1667, 0.8333, 0.1752], ["N", 0.0, 0.0, 0.1752], ["N", 0.1667, 0.3333, 0.1752], ["N", 0.3333, 0.6667, 0.1752], ["N", 0.3333, 0.1667, 0.1752], ["N", 0.5, 0.5, 0.1752], ["N", 0.6667, 0.8333, 0.1752], ["N", 0.5, 0.0, 0.1752], ["N", 0.6667, 0.3333, 0.1752], ["N", 0.8333, 0.6667, 0.1752], ["N", 0.8333, 0.1667, 0.1752], ["Ga", 0.0, 0.5, 0.2158], ["Ga", 0.1667, 0.8333, 0.2158], ["Ga", 0.0, 0.0, 0.2158], ["Ga", 0.1667, 0.3333, 0.2158], ["Ga", 0.3333, 0.6667, 0.2158], ["Ga", 0.3333, 0.1667, 0.2158], ["Ga", 0.5, 0.5, 0.2158], ["Ga", 0.6667, 0.8333, 0.2158], ["Ga", 0.5, 0.0, 0.2158], ["Ga", 0.6667, 0.3333, 0.2158], ["Ga", 0.8333, 0.6667, 0.2158], ["Ga", 0.8333, 0.1667, 0.2158], ["N", 0.1667, 0.6667, 0.2291], ["N", 0.3333, 1.0, 0.2291], ["N", 0.1667, 0.1667, 0.2291], ["N", 0.3333, 0.5, 0.2291], ["N", 0.5, 0.8333, 0.2291], ["N", 0.5, 0.3333, 0.2291], ["N", 0.6667, 0.6667, 0.2291], ["N", 0.8333, 1.0, 0.2291], ["N", 0.6667, 0.1667, 0.2291], ["N", 0.8333, 0.5, 0.2291], ["N", 0.0, 0.8333, 0.2291], ["N", 1.0, 0.3333, 0.2291], ["H", 0.3333, 1.0, 0.2503], ["H", 0.1667, 0.1667, 0.2503], ["H", 0.3333, 0.5, 0.2503], ["H", 0.5, 0.8333, 0.2503], ["H", 0.6667, 0.6667, 0.2503], ["H", 0.6667, 0.1667, 0.2503], ["H", 0.8333, 0.5, 0.2503], ["H", 0.0, 0.8333, 0.2503], ["H", 1.0, 0.3333, 0.2503], ["O", 0.494, 0.0908, 0.8865], ["B", 0.5517, 0.4691, 0.7392], ["Si", 0.4007, 0.9488, 0.8691], ["Si", 0.8201, 0.1322, 0.6801], ["O", 0.5259, 0.7548, 0.9204], ["O", 0.097, 0.5742, 0.7327], ["O", 0.7573, 0.7574, 0.9202], ["B", 0.14, 0.0305, 0.7212], ["B", 0.7989, 0.4775, 0.7406], ["O", 0.9893, 0.9597, 0.6178], ["O", 0.5948, 0.9506, 0.8105], ["O", 0.3, 0.6497, 0.7599], ["O", 0.177, 0.9407, 0.6662], ["O", 0.3421, 0.7508, 0.6644], ["B", 0.2939, 0.2462, 0.8445], ["Si", 0.6293, 0.7281, 0.9418], ["B", 0.6176, 0.1894, 0.6951], ["O", 0.2764, 0.3584, 0.8389], ["N", 0.7026, 0.2581, 0.9215], ["B", 0.9765, 0.8409, 0.9621], ["Si", 0.4642, 0.4607, 0.922], ["O", 0.245, 0.5024, 0.8718], ["Si", 0.728, 0.8324, 0.6741], ["N", 0.0402, 0.8924, 0.7102], ["O", 0.1081, 0.13, 0.7303], ["O", 0.4642, 0.5781, 0.8499], ["N", 0.067, 0.9734, 0.9665], ["O", 0.2473, 0.8582, 0.8828], ["Si", 0.7524, 0.5907, 0.8269], ["B", 0.5662, 0.5827, 0.8666], ["N", 0.8794, 0.7485, 0.8125], ["Si", 0.881, 0.8374, 0.782], ["Si", 0.5016, 0.1407, 0.6375], ["B", 0.1812, 0.6574, 0.7533], ["N", 0.2122, 0.0301, 0.9159], ["Si", 0.1767, 0.1021, 0.9444], ["B", 0.8925, 0.8455, 0.6319], ["N", 0.6473, 0.282, 0.6208], ["N", 0.8938, 0.6005, 0.7227], ["O", 0.6482, 0.8539, 0.6165], ["N", 0.2969, 0.4161, 0.9167], ["O", 0.9013, 0.0707, 0.6982], ["O", 0.8157, 0.4957, 0.8377], ["O", 0.744, 0.2864, 0.8045], ["B", 0.8565, 0.2906, 0.7236], ["N", 0.2839, 0.9773, 0.7876], ["O", 0.4793, 0.855, 0.8741], ["Si", 0.163, 0.8557, 0.9105], ["O", 0.9827, 0.2918, 0.7246], ["O", 0.1669, 0.8454, 0.6216], ["O", 0.5467, 0.8251, 0.7587], ["Si", 0.2847, 0.024, 0.8215], ["Si", 0.6636, 0.1734, 0.891], ["B", 0.9959, 0.339, 0.81], ["B", 0.418, 0.7418, 0.7459], ["N", 0.6946, 0.9734, 0.6666], ["N", 0.1254, 0.9199, 0.8357], ["Si", 0.6974, 0.1254, 0.9417], ["O", 0.791, 0.9153, 0.787], ["O", 0.1527, 0.2822, 0.6841], ["B", 0.2514, 0.1156, 0.8926], ["N", 0.8829, 0.7071, 0.9606], ["Si", 0.5706, 0.8833, 0.9013], ["N", 0.2833, 0.1936, 0.8715], ["B", 0.3913, 0.0696, 0.7121], ["N", 0.591, 0.6751, 0.6618], ["O", 0.8241, 0.7539, 0.7537], ["O", 0.5455, 0.5471, 0.8937], ["O", 0.5132, 0.9974, 0.6241], ["O", 0.6943, 0.6275, 0.8545], ["O", 0.7731, 0.5221, 0.917], ["Si", 0.6546, 0.9799, 0.633], ["O", 0.6833, 0.3906, 0.9654], ["O", 0.518, 0.4821, 0.7127], ["N", 0.5333, 0.5595, 0.9528], ["O", 0.144, 0.3088, 0.6256], ["O", 0.059, 0.5912, 0.9636], ["O", 0.3104, 0.2051, 0.9627], ["B", 0.2742, 0.6321, 0.6481], ["O", 0.7226, 0.096, 0.7668], ["N", 0.6724, 0.4685, 0.7515], ["O", 0.8733, 0.8774, 0.6583], ["O", 0.9941, 0.7681, 0.9072], ["B", 0.1517, 0.893, 0.7737], ["O", 0.7341, 0.2485, 0.862], ["O", 0.0826, 0.3955, 0.9104], ["O", 0.2986, 0.6389, 0.6207], ["Si", 0.8782, 0.755, 0.722], ["O", 0.5719, 0.1573, 0.6676], ["Si", 0.8049, 0.2607, 0.7756], ["O", 0.5068, 0.3393, 0.9228], ["B", 0.326, 0.479, 0.8537], ["O", 0.2809, 0.0755, 0.7227], ["B", 0.6012, 0.4796, 0.776], ["B", 0.1138, 0.8541, 0.6889], ["B", 0.7354, 0.232, 0.6226], ["B", 0.1895, 0.6872, 0.9548], ["O", 0.3243, 0.1862, 0.8226], ["B", 0.2124, 0.4449, 0.8973], ["Si", 0.8205, 0.3511, 0.8357], ["O", 0.4799, 0.4655, 0.7634], ["Si", 0.6208, 0.5876, 0.689], ["Si", 0.6633, 0.3776, 0.9327], ["N", 0.691, 0.0435, 0.9082], ["N", 0.8076, 0.7017, 0.6221], ["O", 0.4005, 0.754, 0.7177], ["O", 0.3133, 0.7048, 0.9641], ["N", 0.7833, 0.1439, 0.6193], ["O", 0.0848, 0.1694, 0.9335], ["N", 0.1691, 0.7689, 0.7666], ["B", 0.4604, 0.9165, 0.8163], ["O", 0.1495, 0.3846, 0.9661], ["O", 0.0488, 0.927, 0.7749], ["Si", 0.3116, 0.7886, 0.6951], ["O", 0.3595, 0.8072, 0.8009], ["Si", 0.6598, 0.9401, 0.7802], ["O", 0.5537, 0.0381, 0.9594], ["O", 0.5349, 0.4842, 0.6187], ["N", 0.1326, 0.7366, 0.6968], ["O", 0.9688, 0.2949, 0.7844], ["N", 0.7428, 0.7456, 0.7034], ["O", 0.8323, 0.1752, 0.9611], ["Si", 0.8502, 0.6827, 0.9248], ["B", 0.0369, 0.6336, 0.7166], ["N", 0.9839, 0.3773, 0.8347], ["O", 0.6368, 0.513, 0.8029], ["Si", 0.6526, 0.5918, 0.6396], ["Si", 0.0465, 0.2011, 0.71], ["O", 0.2047, 0.7931, 0.9363], ["O", 0.6693, 0.5048, 0.6668], ["O", 0.1778, 0.5084, 0.6608], ["O", 0.9381, 0.2624, 0.6614], ["Si", 0.1084, 0.3404, 0.6564], ["B", 0.2827, 0.8464, 0.7859], ["Si", 0.1432, 0.3363, 0.9352], ["N", 0.8225, 0.3587, 0.7463], ["B", 0.2222, 0.9583, 0.6385], ["O", 0.5232, 0.186, 0.7139], ["O", 0.6894, 0.8501, 0.9641], ["N", 0.7563, 0.2147, 0.7013], ["B", 0.0049, 0.8323, 0.8264], ["N", 0.4097, 0.9852, 0.8351], ["N", 0.3391, 0.1013, 0.6281], ["O", 0.3852, 0.9569, 0.6993]]}, "definitions": "The barrier for holes is the channel's valence edge less the insulator's, and that for electrons is the insulator's conduction edge less the channel's. By our own rule, the glass's valence edge passes over one filled level for every 20 anions, which in oxides usually puts it 0.2 to 0.7 eV under the highest, and with nitrogen can put it further. Its conduction edge passes over up to as many empty levels that are spread over fewer than ten atoms.", "run_times": ["r²SCAN and HSE06 on the channel's crystal (4 atoms): 11 s on 16 vCPUs (Intel Xeon).", "melt, quench and vibrations of the glass with PET-MAD, 6 runs (126 atoms): 2,983 to 3,091 s each on 4 vCPUs (AMD EPYC).", "r²SCAN relaxation of the glass in the DFT code, 6 runs (126 atoms): 103 to 476 s each on 16 vCPUs (AMD EPYC).", "levels of the glass in the DFT code, once with HSE06 and twice with dielectric-dependent PBE0, 6 runs (126 atoms): 282 to 423 s each on 16 vCPUs (AMD EPYC, Intel Xeon).", "melt and quench of the insulator on the channel with PET-MAD, 10 runs (312 atoms): 1,019 to 1,693 s each on 16 vCPUs (AMD EPYC, Intel Xeon).", "r²SCAN relaxation of the stack in the DFT code, 10 runs (402 atoms): 353 to 1,371 s each on 16 vCPUs (AMD EPYC, Intel Xeon)."]}